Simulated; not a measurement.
{"formula": "Cs2CaPaS4", "space_group": "P2/m", "property": "magnetic ordering temperature, exchange couplings and magnons", "method": {"name": "r²SCAN linear response, with a classical Monte Carlo", "program": "The DFT code and UppASD 6.0.2", "known_error": "Our tests had too few crystals with such spins to give its error."}, "notes": ["These values belong to the calculated collinear order, which may well not be the real one, and another order would have others.", "The spins are turned slightly, with all the electrons free to relax, and the energy is mapped on E = −Σ J e·e over pairs of unit vectors, so a positive J favours parallel spins.", "The response is on a k-mesh of 60 points, with 172 empty bands and a smearing of 0.05 eV.", "The Curie–Weiss temperature is much rougher than an ordering temperature, and can have the wrong sign where couplings compete.", "With the same couplings, quantum spins S would have mean-field and Curie–Weiss temperatures (S + 1)/S times as large as these classical ones.", "The remaining notes are on the crystal's structure and ground state.", "Few compounds of Pa have been made, so a missing competing phase is likelier than usual.", "A partly filled 5f shell has several states in r²SCAN, and a calculation can end in one that is up to 0.1 eV per atom above the lowest, with another gap and another ranking of the magnetic orders.", "r²SCAN puts the filled 5f levels of protactinium too high and the empty ones too low, so the real gap may be much wider than r²SCAN's.", "With spin–orbit coupling a gap in r²SCAN+rVV10 is usually too narrow, so it needn't be nearer the real one than the gap without.", "r²SCAN+rVV10 can choose the wrong magnetic order, or give one to a crystal that really has none."], "caution": "Some of these results are doubtful; see the notes after them.", "structure": {"cell": {"a": 7.148, "b": 4.183, "c": 8.362, "beta": 106.76}, "sites": [["Cs", "1a", 0, 0, 0], ["Cs", "1e", 0.5, 0.5, 0], ["Ca", "1f", 0, 0.5, 0.5], ["Pa", "1g", 0.5, 0, 0.5], ["S", "2m", 0.2426, 0, 0.6834], ["S", "2n", 0.2818, 0.5, 0.3153]], "relaxed_in": "r²SCAN+rVV10", "starting_structure": "a calculated one from the Alexandria database"}, "values": {"neel_temperature_K": null}, "ground_state": {"method": "r²SCAN+rVV10", "program": "dft", "energy_above_hull_meV_per_atom": 0, "magnetic_order": "antiferromagnetic"}, "notes_on_the_results": {"notes": ["Because of the f moments of Pa, none of the figures below is given as a value.", "In this calculation it is an insulator. Its spins are Pa 1.00 μB, with what they induce around them. Spin–orbit coupling is left out, and the functional describes the f moments of Pa badly, so what follows may be far from the truth.", "The chief couplings in meV, each with the first atom's number of such neighbours and how their spins lie: Pa–Pa −0.09 (2 at 4.18 Å, opposed), +0.30 (2 at 7.15 Å, parallel), −0.02 (4 at 8.28 Å, opposed), −0.03 (2 at 8.36 Å, parallel), +0.01 (2 at 8.36 Å, opposed).", "All of one atom's couplings add up to: Pa +0.78 meV. In such a sum each counts as positive where it favours this order. The model fades them out between 7 and 14 Å, and each sum is of the faded ones, though the chief couplings are given whole. In the model, parallel spins lie 0.24 meV per spin above this order, with the structure held.", "Cooled in UppASD, the model ends in another collinear order, 0.02 meV per spin below this order. That gain is 4.8% of the cooled state's energy. In that state the Pa–Pa pairs at 8.36 Å that are opposed in this order have a mean cosine of +1.00, and the Pa–Pa pairs at 9.35 Å that are parallel in this order have a mean cosine of −1.00.", "In a classical Monte Carlo (UppASD) the cooled state orders at 1.5 K, against 3.2 K in mean field. That state isn't the collinear order that was calculated. The Curie–Weiss temperature is +1.2 K for these classical spins.", "In our tests this response put near neighbours' couplings up to about 4 meV too far in favour of the order that it started from. With couplings as weak as these, that can decide whether the order is stable, and raise its temperature and its magnons' energies and speeds.", "The remaining notes are on the crystal's structure and ground state.", "The ground state's moments on protactinium are the spins alone, without the orbital moments that spin–orbit coupling brings. The real moments on protactinium, and their order, may be quite different, or they may vanish."]}, "run_times": {"this_property": ["r²SCAN single point (16 atoms, 32 k-points, spin-polarised, light settings): 69 s on 4 vCPUs (Intel Xeon).", "r²SCAN single point with exchange couplings (16 atoms, 60 k-points, spin-polarised): 5.3 min on 32 vCPUs (Intel Xeon).", "UppASD, classical Heisenberg Monte Carlo temperature scan with the model's ground state (2 spins and 42 couplings per cell, supercells of some thousands of spins): 35 s on 16 vCPUs (AMD EPYC).", "Together these used 3.0 vCPU-hours."]}}